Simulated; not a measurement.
{"series": "The residual resistivity of Mo (bcc) with Ga on sites of Mo", "what_changes": "their number", "about": "These values are gathered from the members' own records, and the series may have further members that aren't given here. A pair of members is compared in the methods that have both. The methods disagree on it if two put it in opposite orders, each by more than any stated margin, and it's otherwise too close to tell if one is within that margin. Signs are counted likewise. A percentage is null where the mean size is within the margin. Agreement between methods doesn't show that they're right.", "quantities": [{"quantity": "the residual resistivity, in µΩ·cm", "methods_and_checks": ["The Kubo–Greenwood formula on plane-wave DFT in VASP, with our own extrapolation from an added scattering rate η to none, in three random supercells of about 200 sites, with their atoms at rest after relaxations by a learned potential and then PBEsol. The cells' scatter leaves a value unsure by several per cent or more, in all the methods alike, so close members' order is unsure. We didn't calculate whether a crystal would hold so much disorder. We compared about 680 of our results with about 3 defects for each 100 sites, in PBEsol, with the dilute limit by another method and program, which they needn't match exactly. In hosts with ample carriers, about 530 defects with no spin gave a median of 0.99 times that limit, with four fifths between 0.78 and 1.22 times, and all between 0.3 and 2.5. Another 70 weak scatterers, whose limit is under 5 µΩ·cm, gave 0.8 to 2.3 times, and 34 that were run with spin 0.2 to 1.9. In semimetals and other hosts with few carriers, 46 gave 0.1 to 3.3 times. That leaves out the cases that we call unresolved and ten whose guests lay in another place, and no larger amount was compared. The functionals share these errors, so their spread is no bound on them. This method narrowly passed its lab check on crystals. r²SCAN (or PBEsol, for three with moments) was off by a factor of 1.32 on average, where our limit for passing is 1.35, against the measured residual resistivities of 21 crystals with 2 to 26% of vacancies or solutes. It gave 0.6 to 1.3 times the measured value, but 3.5 times for one nitride whose perfect crystal is unstable. It put in the right order all ten pairs that differ only in amount, and whose measured values differ by over 20%. None had interstitials or exchanged atoms, and none was of NiAl, TiN, Ru, Mo, Rh or Ir."], "members": [{"member": "3.0 for each 100 of all its sites", "r²SCAN": 20.0, "PBEsol": 19.4, "LDA": 19.2}, {"member": "12.0 for each 100 of all its sites", "r²SCAN": 84.2, "PBEsol": 81.2, "LDA": 80.1}], "agreement": {"margin": 2.0, "all methods": {"on_each_member's_sign": {"agree": 2, "disagree": 0}, "on_each_pair's_order": {"agree": 1, "disagree": 0}}, "PBEsol against r²SCAN": {"on_each_member's_sign": {"agree": 2, "disagree": 0}, "on_each_pair's_order": {"agree": 1, "disagree": 0}, "mean_difference": -1.8, "mean_absolute_difference_as_percent_of_the_mean_size": 3.5, "mean_absolute_difference_in_changes_between_members_as_percent_of_their_mean_size": 3.7}, "LDA against r²SCAN": {"on_each_member's_sign": {"agree": 2, "disagree": 0}, "on_each_pair's_order": {"agree": 1, "disagree": 0}, "mean_difference": -2.45, "mean_absolute_difference_as_percent_of_the_mean_size": 4.7, "mean_absolute_difference_in_changes_between_members_as_percent_of_their_mean_size": 5.1}}}]}